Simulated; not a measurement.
{"formula": "Ca10Bi4O3", "space_group": "I4/mmm", "property": "surface energy and work function", "of": {"face": "(1 0 3)", "termination": "half a plane of Ca, with CaO at 0.44 Å beneath it as cut"}, "method": {"name": "r²SCAN+rVV10 on a slab", "program": "dft", "known_error": "In our r²SCAN tests, work functions were 0.2 eV too low on average and up to 0.7 (37 faces of 16 crystals), and five elements' mean surface energies within 21% of measurement; compounds' are untested."}, "notes": ["The surface stress is rough: in our test on one face of a metal, it went from 0.8 to 1.9 N/m with the mesh and the thickness.", "The cut leaves half of one plane on each side, and a face that ends in a whole plane can have very different values.", "The cut breaks 17.3 Ca–Bi (3.30 to 3.44 Å) and 5.4 Ca–O (2.38 to 2.93 Å) bonds per nm², for the two new faces together.", "The slab is bare and stoichiometric. A learned potential (PET-OMat) chose its cut and starting positions, from which r²SCAN+rVV10 relaxed it. A reconstruction may have been missed, and no other thickness was tried.", "The values leave out spin–orbit coupling."], "values": {"surface_energy_J_per_m2": 0.6, "work_function_eV": 2.62, "tensile_surface_stress_averaged_over_directions_N_per_m": 1.0, "outer_atoms_move_out_from_slab_middle_A": {"Ca": 0.11}}, "structure": {"cell": {"a": 4.752, "c": 36.283}, "sites": [["Ca", "4c", 0, 0.5, 0], ["Ca", "4e", 0, 0, 0.0677], ["Ca", "4e", 0, 0, 0.2126], ["Ca", "8g", 0, 0.5, 0.1358], ["Bi", "4e", 0, 0, 0.3012], ["Bi", "4e", 0, 0, 0.4329], ["O", "2a", 0, 0, 0], ["O", "4e", 0, 0, 0.1318]], "relaxed_in": "r²SCAN+rVV10", "starting_structure": "a calculated one from the Alexandria database", "slab": {"atoms": 102, "thickness_A": 13.3, "surface_cell": {"a": 9.5, "b": 19.64, "gamma": 96.9}}}, "ground_state": {"method": "r²SCAN+rVV10", "program": "dft", "energy_above_hull_meV_per_atom": 82, "magnetic_order": "none"}, "notes_on_the_results": {"notes": ["Another cut of this face gives 0.62 J/m², as the mean of its two sides."]}, "run_times": {"this_property": ["The learned potential PET-OMat, first guess at the structure, which DFT may not use (17 atoms): 8 s on 4 vCPUs (Intel Xeon).", "The learned potential PET-OMat, screening and relaxations of candidate slabs, 4 runs: from 2.1 min (at most 112 atoms, 1 face) to 3.9 min (at most 112 atoms, 12 faces) on 16 vCPUs, summing to 12 min.", "r²SCAN+rVV10 relaxation in a fixed cell, 7 runs (cell with vacuum): from 18 s (17 atoms, 64 k-points, 5 steps) to 9.2 min (102 atoms, 8 k-points, 7 steps) on 16 vCPUs, summing to 28 min.", "r²SCAN+rVV10 single point, 12 runs: from 11 s (17 atoms, 144 k-points, cell with vacuum) to 8.2 min (102 atoms, 24 k-points, cell with vacuum) on 16 vCPUs, summing to 28 min.", "Together these used 18 vCPU-hours.", "These runs were for 7 cuts of its faces together."]}}